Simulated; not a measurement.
{"formula": "CeO2", "space_group": "Fm-3m", "property": "Raman spectrum", "method": {"name": "harmonic modes at Γ, from force constants, Born charges and Raman tensors by perturbation theory in r²SCAN, with Placzek's formula for a powder's areas at 532 nm and 300 K, off resonance", "program": "The DFT code, with our own scripts for the modes, their symmetries and their areas", "known_error": "In our tests on 40 insulators, half of 110 measured Raman lines were met within 1.4%, and nine in ten within 7%; the line of largest area was the one that is measured strongest in 8 of 10 crystals (whose spectra we took from memory), and no efficiency was set against a measured one."}, "notes": ["The remaining notes are on the crystal's structure and ground state.", "The gap in r²SCAN is typically 20 to 30% too narrow, by our tests."], "caution": "Some of these results are doubtful; see the notes after them.", "structure": {"cell": {"a": 5.438}, "sites": [["Ce", "4a", 0, 0, 0], ["O", "8c", 0.25, 0.25, 0.25]], "relaxed_in": "r²SCAN", "starting_structure": "a measured one from the Crystallography Open Database"}, "values": {"lines_allowed_by_symmetry": 1, "strongest_line_cm-1": 435, "strongest_line_percent_of_area": 100, "strongest_line_efficiency_1e-9_per_cm_per_sr": 4400, "total_efficiency_1e-9_per_cm_per_sr": 4400, "lines": [{"frequency_cm-1": 435, "symmetry": "T2g", "area_percent_of_strongest": 100, "kinetic_energy_and_motion": "O 100%"}], "optical_modes_by_where_symmetry_allows_them": {"Raman": "T2g", "infrared": "T1u"}, "mean_electronic_permittivity": 6.93}, "measured": ["The measured highest Raman-active phonon that isn't an LO mode is 465 cm⁻¹, by Raman spectroscopy (quoted by Wachtel et al., Advanced Materials, 2018).", "A measured frequency includes anharmonicity, which a harmonic one leaves out, and a mode that the measurement doesn't see can lie higher.", "Measured: electronic permittivity 5.31 (fluorite)."], "ground_state": {"method": "r²SCAN", "program": "dft", "energy_above_hull_meV_per_atom": 0, "magnetic_order": "none"}, "notes_on_the_results": {"notes": ["This crystal's measured lines, matched by symmetry and order, are as quoted by Malakkal et al. (PMC6474893).", "With a least direct gap of only 2.30 eV in r²SCAN, the Raman strengths are rough, and in our test a gap of 1.2 eV gave ZnO the wrong strongest line. They grow fast as a gap narrows, so any error in the gap shows in them, and a laser of 2.33 eV that is near the real gap, or above it, gives other strengths, by resonance.", "A separate calculation of its harmonic spectrum, by frozen waves, found no imaginary mode at its own wavevectors."]}, "run_times": {"this_property": ["r²SCAN DFPT Γ-point phonons, permittivity and Born charges with their ground state (3 atoms, 7×7×7 k-mesh, 8×8×8 k-mesh for the field's response in a reduced basis): 2.2 min on 4 vCPUs (Intel Xeon).", "r²SCAN DFPT Raman tensors and χ⁽²⁾ with their ground state (3 atoms, 6×6×6 k-mesh, 6×6×6 k-mesh for the field's response in a reduced basis): 43 s on 16 vCPUs (AMD EPYC).", "Together these used 20 vCPU-minutes."]}}